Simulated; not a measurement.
{"formula": "Sc6Cu5Ga", "space_group": "Cmmm", "property": "electric field gradients and quadrupole couplings", "method": {"name": "r²SCAN", "program": "dft", "known_error": "In our tests on 74 crystals, 83 quadrupole couplings of various elements lay typically 10% from the measured ones, and within 25% four times in five, though small ones can be far off."}, "notes": ["The gradients are for atoms at rest. Vzz is the tensor's principal value of largest size. A coupling is the size of eQVzz/h, for the isotope's tabulated quadrupole moment Q (Stone, IAEA, INDC(NDS)-0833, 2021). A site's number counts its element's sites in the structure's order."], "caution": "Some of these results are doubtful; see the notes after them.", "values": {"sites": {"Sc1": {"Vzz_1e21_V_per_m2": 0.28, "asymmetry": 0.01, "isotope": "45Sc", "quadrupole_coupling_size_MHz": 1.49, "highest_NQR_line_MHz": 0.318}, "Sc2": {"Vzz_1e21_V_per_m2": 0.44, "asymmetry": 0.78, "isotope": "45Sc", "quadrupole_coupling_size_MHz": 2.33, "highest_NQR_line_MHz": 0.466}, "Cu1": {"Vzz_1e21_V_per_m2": -0.7, "asymmetry": 0.68, "Vzz_axis": "along b", "isotope": "63Cu", "quadrupole_coupling_size_MHz": 3.73, "highest_NQR_line_MHz": 2.0}, "Cu2": {"Vzz_1e21_V_per_m2": 0.34, "asymmetry": 0.93, "Vzz_axis": "along c", "isotope": "63Cu", "quadrupole_coupling_size_MHz": 1.81, "highest_NQR_line_MHz": 1.03}, "Cu3": {"Vzz_1e21_V_per_m2": -0.7, "asymmetry": 0.13, "Vzz_axis": "along c", "isotope": "63Cu", "quadrupole_coupling_size_MHz": 3.74, "highest_NQR_line_MHz": 1.88}, "Ga": {"Vzz_1e21_V_per_m2": -1.13, "asymmetry": 0.43, "isotope": "69Ga", "quadrupole_coupling_size_MHz": 4.69, "highest_NQR_line_MHz": 2.42}}}, "structure": {"cell": {"a": 4.582, "b": 13.786, "c": 6.562}, "sites": [["Sc", "4k", 0, 0, 0.2421], ["Sc", "8n", 0, 0.3309, 0.2461], ["Cu", "2b", 0.5, 0, 0], ["Cu", "4i", 0, 0.1668, 0], ["Cu", "4j", 0, 0.162, 0.5], ["Ga", "2c", 0.5, 0, 0.5]], "relaxed_in": "r²SCAN", "starting_structure": "a calculated one from the Alexandria database"}, "ground_state": {"method": "r²SCAN", "program": "dft", "energy_above_hull_meV_per_atom": 2, "magnetic_order": "none"}, "notes_on_the_results": {"notes": ["At Cu1, a coarser mesh of k-points changes the gradient by 10%.", "At Cu3, a coarser mesh of k-points changes the gradient by 13%.", "By Löwdin's projections, Cu1's d orbitals hold 9.69 electrons, and dxy + dx²−y² − (dxz + dyz)/2 − dz² is 0.00, with z along the axis of Vzz; Cu2's d orbitals hold 9.67 electrons, and dxy + dx²−y² − (dxz + dyz)/2 − dz² is 0.00, with z along the axis of Vzz; Cu3's d orbitals hold 9.69 electrons, and dxy + dx²−y² − (dxz + dyz)/2 − dz² is 0.00, with z along the axis of Vzz. These counts move charge from anions to cations, so they compare only between sites with like neighbours, and to about 0.03 electron. A positive imbalance makes Vzz more positive, but uneven p orbitals, which aren't counted, often outweigh it.", "At Sc1, Sc2 and Ga, a coarser mesh of k-points may change the gradient by up to a quarter, or by 0.04 × 10²¹ V/m² where it is small.", "Where the asymmetry is near 1, Vzz's sign and axis say little."]}, "run_times": {"this_property": ["r²SCAN single point with electric field gradients, 2 runs (12 atoms): 12 s (432 k-points) and 23 s (900 k-points) on 16 vCPUs (AMD EPYC).", "r²SCAN single point (12 atoms, 432 k-points): 21 s on 16 vCPUs (AMD EPYC).", "Together these used 15 vCPU-minutes."]}}